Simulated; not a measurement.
{"formula": "Au3Ga2", "space_group": "Pnma", "property": "electric field gradients and quadrupole couplings", "method": {"name": "r²SCAN", "program": "dft", "known_error": "These runs use's own PAW data, which differ from the ground state's."}, "notes": ["The gradients are for atoms at rest. Vzz is the tensor's principal value of largest size. A coupling is the size of eQVzz/h, for the isotope's tabulated quadrupole moment Q (Stone, IAEA, INDC(NDS)-0833, 2021). A site's number counts its element's sites in the structure's order.", "Spin–orbit coupling is left out, which can move the gradients at and beside Au. In our tests it moved some heavy elements' by next to nothing, and Bi's in Bi₂Se₃ by over half."], "caution": "Some of these results are doubtful; see the notes after them.", "values": {"sites": {"Au1": {"Vzz_1e21_V_per_m2": 4.63, "asymmetry": 0.53, "Vzz_axis": "along a (towards a neighbouring Ga)", "isotope": "197Au", "quadrupole_coupling_size_MHz": 61.3, "highest_NQR_line_MHz": 32.0}, "Au2": {"Vzz_1e21_V_per_m2": 10.8, "asymmetry": 0.13, "Vzz_axis": "along b", "isotope": "197Au", "quadrupole_coupling_size_MHz": 143, "highest_NQR_line_MHz": 71.6}, "Au3": {"Vzz_1e21_V_per_m2": 9.22, "asymmetry": 0.25, "Vzz_axis": "along b", "isotope": "197Au", "quadrupole_coupling_size_MHz": 122, "highest_NQR_line_MHz": 61.6}, "Ga1": {"Vzz_1e21_V_per_m2": -6.15, "asymmetry": 0.22, "isotope": "69Ga", "quadrupole_coupling_size_MHz": 25.4, "highest_NQR_line_MHz": 12.8}, "Ga2": {"Vzz_1e21_V_per_m2": -2.32, "asymmetry": 0.01, "isotope": "69Ga", "quadrupole_coupling_size_MHz": 9.6, "highest_NQR_line_MHz": 4.8}}}, "structure": {"cell": {"a": 12.16, "b": 3.686, "c": 8.049}, "sites": [["Au", "4c", 0.0194, 0.25, 0.1246], ["Au", "4c", 0.1571, 0.25, 0.4413], ["Au", "4c", 0.1697, 0.25, 0.8194], ["Ga", "4c", 0.236, 0.25, 0.129], ["Ga", "4c", 0.4875, 0.25, 0.8536]], "relaxed_in": "r²SCAN", "starting_structure": "a calculated one from the Alexandria database"}, "ground_state": {"method": "r²SCAN", "program": "dft", "energy_above_hull_meV_per_atom": 0, "magnetic_order": "none"}, "notes_on_the_results": {"notes": ["At Au1, a coarser mesh of k-points changes the gradient by 9%.", "By Löwdin's projections in the DFT code, Au1's d orbitals hold 9.66 electrons, and dxy + dx²−y² − (dxz + dyz)/2 − dz² is −0.01, with z along the axis of Vzz; Au2's d orbitals hold 9.57 electrons, and dxy + dx²−y² − (dxz + dyz)/2 − dz² is −0.01, with z along the axis of Vzz; Au3's d orbitals hold 9.63 electrons, and dxy + dx²−y² − (dxz + dyz)/2 − dz² is −0.04, with z along the axis of Vzz. These counts move charge from anions to cations, so they compare only between sites with like neighbours, and to about 0.03 electron. A positive imbalance makes Vzz more positive, but uneven p orbitals, which aren't counted, often outweigh it.", "The gradient at Au1, Au2 and Au3 is less sure than the known error says. Those of linear gold(I) were 11 to 38% too small, and those of square-planar gold(III) up to 1.9 mm/s off, most of all where the measured one is near zero.", "At Ga1 and Ga2, a coarser mesh of k-points may change the gradient by up to a quarter, or by 0.04 × 10²¹ V/m² where it is small."]}, "run_times": {"this_property": ["r²SCAN single point with electric field gradients (20 atoms, 520 k-points): 53 s on 16 vCPUs (Intel Xeon).", "r²SCAN single point with electric field gradients on a coarser k-mesh as a check (20 atoms, 240 k-points): 96 s on 4 vCPUs (Intel Xeon).", "r²SCAN single point (20 atoms, 240 k-points): 49 s on 16 vCPUs (Intel Xeon).", "Together these used 34 vCPU-minutes."]}}